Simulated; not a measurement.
{"formula": "CdSb2O6", "space_group": "P-31m", "property": "infrared spectrum", "method": {"name": "r²SCAN, from the harmonic vibrations at Γ and the Born charges", "program": "dft", "known_error": "In our tests of r²SCAN on 200 measured infrared and Raman lines of 41 crystals, half of the frequencies were within 1.6% and nine in ten within 7%, soft ones worst, but no intensity was compared with a measurement."}, "notes": ["By symmetry, the optical modes are 2A1g + 4Eg, seen in Raman spectra alone; 3A2u + 4Eu, seen in infrared spectra alone; and A1u + 2A2g, seen in neither.", "Only a few kinds of bond are examined in naming a mode's motion, so it may also stretch others.", "The lines are at their harmonic, transverse frequencies. Stability away from Γ wasn't calculated. Intensities are areas, averaged over directions and for a mole of the formula as it's written. A relative one has the largest as 100, and is null where symmetry forbids the line. Brackets give the direction of the field that is absorbed. Only the main shares of the kinetic energy are given.", "The values leave out spin–orbit coupling.", "The remaining notes are on the crystal's structure and ground state.", "The gap of an oxide of Zn, Cd, In or tetravalent Sn in r²SCAN is often half the real one."], "values": {"infrared_active_lines": 7, "strongest_line_cm-1": 525, "its_intensity_km_per_mol": 2792, "total_intensity_km_per_mol": 5580, "highest_polar_longitudinal_frequency_cm-1": 698, "lines": [{"frequency_cm-1": 119, "symmetry": "A2u (∥ c)", "relative_intensity": 5, "raman_active": false, "kinetic_energy": "Cd 69%, O 20%"}, {"frequency_cm-1": 130, "symmetry": "Eu (⊥ c)", "relative_intensity": 5, "raman_active": false, "kinetic_energy": "Cd 75%, Sb 19%"}, {"frequency_cm-1": 133, "symmetry": "A2g", "relative_intensity": null, "raman_active": false, "kinetic_energy": "Sb 94%"}, {"frequency_cm-1": 241, "symmetry": "Eg", "relative_intensity": null, "raman_active": true, "kinetic_energy": "O 88%"}, {"frequency_cm-1": 280, "symmetry": "A2u (∥ c)", "relative_intensity": 0, "raman_active": false, "kinetic_energy": "O 82%"}, {"frequency_cm-1": 308, "symmetry": "Eu (⊥ c)", "relative_intensity": 37, "raman_active": false, "kinetic_energy": "O 88%"}, {"frequency_cm-1": 322, "symmetry": "Eg", "relative_intensity": null, "raman_active": true, "kinetic_energy": "Sb 84%, O 16%"}, {"frequency_cm-1": 349, "symmetry": "A1g", "relative_intensity": null, "raman_active": true, "kinetic_energy": "O 100%"}, {"frequency_cm-1": 521, "symmetry": "Eg", "relative_intensity": null, "raman_active": true, "kinetic_energy": "O 100%", "motion": "stretches Sb–O"}, {"frequency_cm-1": 525, "symmetry": "Eu (⊥ c)", "relative_intensity": 100, "raman_active": false, "kinetic_energy": "O 86%", "motion": "stretches Sb–O"}, {"frequency_cm-1": 564, "symmetry": "A2u (∥ c)", "relative_intensity": 39, "raman_active": false, "kinetic_energy": "O 76%, Sb 24%", "motion": "stretches Sb–O"}, {"frequency_cm-1": 565, "symmetry": "Eu (⊥ c)", "relative_intensity": 14, "raman_active": false, "kinetic_energy": "O 99%", "motion": "stretches Sb–O"}, {"frequency_cm-1": 591, "symmetry": "A2g", "relative_intensity": null, "raman_active": false, "kinetic_energy": "O 94%", "motion": "stretches Sb–O"}, {"frequency_cm-1": 657, "symmetry": "Eg", "relative_intensity": null, "raman_active": true, "kinetic_energy": "O 96%", "motion": "stretches Sb–O"}, {"frequency_cm-1": 662, "symmetry": "A1u", "relative_intensity": null, "raman_active": false, "kinetic_energy": "O 100%", "motion": "stretches Sb–O"}, {"frequency_cm-1": 665, "symmetry": "A1g", "relative_intensity": null, "raman_active": true, "kinetic_energy": "O 100%", "motion": "stretches Sb–O"}]}, "structure": {"cell": {"a": 5.26, "c": 4.827}, "sites": [["Cd", "1a", 0, 0, 0], ["Sb", "2d", "1/3", "2/3", 0.5], ["O", "6k", 0.3657, 0, 0.2764]], "relaxed_in": "r²SCAN", "starting_structure": "a calculated one from the Materials Project"}, "ground_state": {"method": "r²SCAN", "program": "dft", "energy_above_hull_meV_per_atom": 0, "magnetic_order": "none"}, "notes_on_the_results": {"notes": ["The Born charges, as means over directions and each element's atoms, are 2.73 for Cd, 4.42 for Sb and −1.93 for O. A line's dipole needn't follow from the mean Born charges, since their principal values run from 3.21 to 5.02 for Sb and from −2.47 to −1.16 for O."]}, "run_times": {"this_property": ["r²SCAN DFPT Γ-point phonons, permittivity and Born charges with their ground state (9 atoms, 150 k-points, further k-points of its own for the field's response): 20 s on 16 vCPUs (AMD EPYC)."]}}